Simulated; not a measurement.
{"formula": "Mg2Rh2AgZn5", "space_group": "P4/mbm", "property": "optical response and colour of a metal", "method": {"name": "r²SCAN", "program": "dft", "known_error": "In our tests on 21 metals, its reflectance near 633 nm missed the measured one by 4 percentage points in the median, but by 19 to 28 in copper, TiN and AuAl₂, and in an earlier test by 38 in VN."}, "notes": ["The spectrum is that of independent particles, without local fields or spin–orbit coupling. The free electrons' damping isn't calculated, but taken as 0.1 eV. The transitions between bands are smeared by 0.1 eV, and their lifetimes, which would smooth peaks and dips, are left out.", "A reflectance is a flat surface's at normal incidence, and the colour is that of its mirror reflection in daylight. They and ε are means over polarisations. The film is free-standing and has that mean ε, and the sunlight is AM1.5G. The sphere is far smaller than the wavelength, and a value for a range is a mean over photon energy. The dip is the lowest clear local minimum from 390 to 750 nm, and its place is only rough.", "The lowest plasmon is taken as the first energy at which ε₁ rises through zero with an ε₂ under 2, or under 5 if that zero is sharp. The strongest peak of energy loss can lie far higher. Over 8 eV ε₁ often grazes zero, so the plasmon can be many eV wide, and another zero could have counted. Its energy hasn't been tested against measurement."], "structure": {"cell": {"a": 8.925, "c": 3.978}, "sites": [["Mg", "4g", 0.1704, 0.6704, 0], ["Rh", "4g", 0.3761, 0.8761, 0], ["Ag", "2a", 0, 0, 0], ["Zn", "2c", 0, 0.5, 0.5], ["Zn", "8j", 0.0742, 0.2029, 0.5]], "relaxed_in": "r²SCAN", "starting_structure": "a calculated one from the Alexandria database"}, "values": {"unscreened_plasma_energy_of_free_electrons_eV": 3.92, "least_unscreened_plasma_energy_over_polarisations_eV": 3.32, "polarisation_of_plasmon_and_onset": "along c", "lowest_plasmon_eV": 13.49, "interband_onset_eV": null, "reflectance_percent": {"450 nm": 47, "550 nm": 57, "633 nm": 67, "650 nm": 68}, "permittivity_at_633_nm": {"ε1": -11, "ε2": 15}, "dip_in_reflectance": {"wavelength_nm": 440, "reflectance_percent": 46}, "interband_ε2": {"0.5 eV": 90, "0.75 eV": 73, "1 eV": 55, "1.25 eV": 35, "1.5 eV": 23, "2 eV": 14, "3 eV": 12, "5 eV": 4.7}, "plasmonic_quality_−ε1/ε2_at_633_nm": 0.75, "colour_CIELAB": {"L*": 81, "a*": 3, "b*": 11, "C*": 11}, "sunlight_absorbed_by_an_opaque_piece_percent": 34, "daylight_through_a_10_nm_film_percent": 32, "width_of_hyperbolic_range_eV": 0.0, "absorption_of_a_small_sphere_in_water_um2_per_um3": {"400 to 700 nm": 20, "700 to 1350 nm": 3.9}, "mean_interband_ε2_from_800_to_2500_nm": 52}, "ground_state": {"method": "r²SCAN", "program": "dft", "energy_above_hull_meV_per_atom": 82, "magnetic_order": "none"}, "notes_on_the_results": {"notes": ["The free electrons' plasma energy is 3.92 eV (3.3 across c and 4.9 along c). The plasmon is given for light polarised along c, where the crystal conducts best. With the transitions between bands, the lowest plasmon lies at 13.49 eV, where that polarisation's ε₁ rises through zero and ε₂, with the free electrons' part, is 1.1.", "Up to 8 eV, the mean ε₂ of the transitions between bands has a local peak of 13 at 3.3 eV. For light polarised along c, the ε₂ of the transitions between bands is already over 1 at 0.3 eV, the lowest energy that is looked at, so no onset is given. A clear window, in which it stays under 1 just above the plasmon, is looked for only where the plasmon lies under 5 eV.", "At 633 nm, depending on the polarisation, it reflects 68% across c and 66% along c, a contrast of 2 points.", "The absorption of a small sphere of it in water has no strong, clear peak between 0.5 and 5 eV, but rises to 110 μm² per μm³ by 5 eV. The sphere's plasmon needs ε₁ near −3.5 and a small ε₂.", "From 2.86 eV to 3.23 eV, ε₁ is negative for one polarisation and positive for another. But to count as hyperbolic it has to be larger in size than ε₂ in both, and no such range is 0.05 eV wide. Within that stretch it comes nearest at 3.08 eV, where ε is 0.53 + 12i across c and −4.3 + 14i along c."]}, "run_times": {"this_property": ["r²SCAN single point with independent-particle optics (20 atoms, 192 k-points, 96-point k-mesh for the optics, 251 bands, k·p interpolation between the k-points): 4.5 min on 4 vCPUs (Intel Xeon)."]}}